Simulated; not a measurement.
{"formula": "Ac2BrF5", "space_group": "Immm", "property": "refractive index and optical absorption", "method": {"name": "r²SCAN by independent particles, moved to HSE06's gap, without excitons, local fields, phonons or spin–orbit coupling", "program": "dft", "known_error": "In our tests on 54 crystals with direct gaps over 1.2 eV, it missed the refractive index measured below the gap by 3% on average, while Abbe numbers were about a quarter too high, and absorption near the edge was often only half the measured."}, "notes": ["The onsets rest on HSE06's gap, which is too narrow in such halides, and leave out excitons, which lower a real edge and so take back part of that error. In our tests on five, that gap lay from 1.5 eV under the measured edge of absorption to 0.3 above it.", "The remaining notes are on the crystal's structure and ground state.", "The gap of a halide in r²SCAN is typically 25 to 35% too narrow, by our tests."], "caution": "Some of these results are doubtful; see the notes after them.", "values": {"refractive_index_at_long_wavelengths": 1.66, "electronic_permittivity": 2.74, "refractive_index_at_589_nm": 1.67, "refractive_index_at_589_nm_by_polarisation": {"along a": 1.69, "along b": 1.64, "along c": 1.7}, "birefringence_at_long_wavelengths": 0.055, "birefringence_at_589_nm": 0.06, "abbe_number": 57, "onset_of_direct_absorption_at_1_per_μm_eV": 6.85, "onset_above_band_gap_eV": 0.17, "onset_of_direct_absorption_at_10_per_μm_eV": 7.42, "direct_absorption_at_589_nm_per_μm": 0, "efficiency_of_an_ideal_solar_cell_0.5_μm_thick_by_direct_absorption_percent": 0.0}, "structure": {"cell": {"a": 4.242, "b": 7.495, "c": 10.082}, "sites": [["Ac", "4i", 0, 0, 0.2664], ["Br", "2b", 0, 0.5, 0.5], ["F", "2c", 0.5, 0.5, 0], ["F", "8l", 0, 0.3202, 0.1883]], "relaxed_in": "r²SCAN", "starting_structure": "a calculated one from the Alexandria database"}, "ground_state": {"method": "r²SCAN", "program": "dft", "energy_above_hull_meV_per_atom": 41, "magnetic_order": "none"}, "notes_on_the_results": {"notes": ["Every transition is moved up by 0.65 eV, which makes the least direct gap 6.72 eV, as in HSE06. The band gap in HSE06 is 6.68 eV, and without phonons nothing is absorbed between the two.", "The transition across r²SCAN's least direct gap, at Γ, is allowed: its Kane energy 2|p|²/m is 1.24 eV, as a mean over polarisations (0.00 along a, 3.7 along b and 0.00 along c). Another strong transition lies only 0.14 eV higher, and isn't counted.", "Some polarisation reaches 1 per μm at 6.75 eV, and at 7.16 eV all of them do, a spread of 0.41 eV. By axis, it is first reached at 6.86 eV along a, 6.75 eV along b and 7.16 eV along c.", "Up to 14 eV, the mean ε₂, smoothed by 0.1 eV, has peaks of 1.3 at 7.6 eV, 4.9 at 8.7 eV and 3.7 at 12.4 eV.", "Spin–orbit coupling, which is left out, narrows the least direct gap by 0.12 eV, and may move the onsets by as much."]}, "run_times": {"this_property": ["HSE06 single point with band energies (8 atoms, 45 k-points, bands at 6 k-points): 14 s on 16 vCPUs (Intel Xeon).", "r²SCAN single point with independent-particle optics, 2 runs (8 atoms, 135 k-points): 33 s (1 k-point for the optics, 45 empty bands) and 4.6 min (58 empty bands, k·p interpolation between the k-points) on 4 vCPUs (Intel Xeon).", "Together these used 24 vCPU-minutes."]}}